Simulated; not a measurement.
{"formula": "Mg2(SO3)(SO4)", "space_group": "P-1", "property": "band gap under pressure", "method": {"name": "r²SCAN, from cells of slightly less and more volume with the shape and atoms relaxed, at 0 K", "program": "dft", "known_error": "In our tests of r²SCAN on nine mostly stiff crystals without moments, the gap's dE/d ln V was on average 1.0 eV from the measured one and its dE/dP 7 meV per GPa, though a soft crystal's error per GPa can be many times that."}, "notes": ["The remaining notes are on the crystal's structure and ground state.", "The gap in r²SCAN is typically 20 to 30% too narrow, by our tests."], "caution": "Some of these results are doubtful; see the notes after them.", "structure": {"cell": {"a": 5.716, "b": 5.806, "c": 9.265, "alpha": 71.92, "beta": 75.38, "gamma": 85.49}, "sites": [["Mg", "2i", 0.0934, 0.225, 0.0274], ["Mg", "2i", 0.2569, 0.1414, 0.4999], ["S", "2i", 0.0055, 0.5496, 0.6894], ["S", "2i", 0.4729, 0.034, 0.8039], ["O", "2i", 0.036, 0.5242, 0.8509], ["O", "2i", 0.0678, 0.8051, 0.5897], ["O", "2i", 0.1693, 0.376, 0.6302], ["O", "2i", 0.2054, 0.9779, 0.902], ["O", "2i", 0.2446, 0.4818, 0.3096], ["O", "2i", 0.3783, 0.1673, 0.1156], ["O", "2i", 0.4742, 0.9777, 0.6498]], "relaxed_in": "r²SCAN", "starting_structure": "a calculated one from the Alexandria database"}, "values": {"gap_slope_with_pressure_meV_per_GPa": null, "gap_slope_with_log_volume_eV": null, "least_direct_gap_slope_with_log_volume_eV": null, "hydrostatic_bulk_modulus_GPa": 61.5}, "ground_state": {"method": "r²SCAN", "program": "dft", "energy_above_hull_meV_per_atom": 104, "band_gap_eV": 5.57, "magnetic_order": "none"}, "notes_on_the_results": {"notes": ["With 2% less and more volume (steps of 0.02 in ln V), and the shape and atoms relaxed, the pressure changes by +1.23 and −1.23 GPa, which is a bulk modulus of 61.5 GPa. Each 1% of volume changes a by 0.53%, b by 0.38% and c by 0.19%, and the angles too.", "The r²SCAN gap changes by +59 meV when squeezed and by −73 meV when stretched. Those make no single slope. The squeezed side alone gives a dE/d ln V of −2.95 eV and the stretched side −3.63, and neither counts as a result.", "The least direct gap changes by +55 meV when squeezed and by −83 meV when stretched. Those make no single slope. The squeezed side alone gives a dE/d ln V of −2.76 eV and the stretched side −4.14, and neither counts as a result."]}, "run_times": {"this_property": ["r²SCAN relaxation in a fixed cell, 11 runs (22 atoms, 168 k-points): from 23 s (4 steps) to 78 s (7 steps) on 16 vCPUs, summing to 7.4 min.", "r²SCAN single point with band energies, 3 runs (22 atoms, 40 k-points, bands at 95 k-points): 9 to 10 s each on 16 vCPUs (AMD EPYC), summing to 29 s.", "Together these used 2.1 vCPU-hours."]}}